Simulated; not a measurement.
{"material": "amorphous Al₀.₆Er₀.₄O₁.₅ on Si", "family": "amorphous insulators on silicon, germanium and other cubic channels", "design": {"channel": "Si", "host": "Al", "guest": "Er", "share": 0.4, "nitrogen": 0}, "what": "one cell of amorphous Al₀.₆Er₀.₄O₁.₅", "formula": "Al26Er18O66", "method": "Quenched from the melt with the learned potential PET-MAD, which also gave the vibrations, and relaxed with its cell in r²SCAN (our DFT code). The gap with vibrations is from one snapshot, so its difference from the gap at rest is noisy. A gap is at Γ. It passes over one filled level for every 20 anions, and up to as many empty ones that are spread over fewer than ten atoms. The optical permittivity is from r²SCAN in VASP.", "check_against_measurements": {"summary": "This method failed its check, against internal photoemission from one group on 12 channels and photoemission from seven groups on silicon. Between channels, a change in the insulator's conduction edge over the channel's valence edge was 0.68 eV off (root mean square), where 0.5 was allowed and predicting no change gives 0.70. A change of insulator was 0.69 eV off for electrons, against 0.64, and 0.87 for holes, against 0.92. Without silica, both were about twice as far off as predicting no change. Against internal photoemission, the conduction edges of insulators other than silica lay 0.5 eV too low on silicon, on average, and 0.5 eV too high on germanium. Barriers for holes were 0.7 eV too high on average, and Al₂O₃'s and HfO₂'s on silicon 0.9 to 2.3 eV too high. Nine of the alloy channels weren't compared, SiGe among them. The channel's gap, which the barrier for electrons subtracts, is unchecked, as are the density, the permittivity and the bonds.", "properties": {}}, "known_limit": "Where our DFT code holds a lanthanide's 4f shell in the core, it uses pslibrary's PAW files with an added f projector. That projector was set by agreement with VASP, so a repeat in VASP isn't wholly independent.", "caveats": ["The learned potential treated Er as Y. DFT has Er with its 4f shell in the core, so the edges leave out any 4f levels.", "By our own rule, a cell is partly crystallised if its cations' strongest Bragg peak is over half a perfect crystal's. Glassy ones have 0.15 to 0.4 of it, and some lie between.", "The hybrid's gaps of these glasses can miss those of real films by about 2 eV either way. Silica's is 9.9 eV against a measured 8.9 (Afanas'ev and Stesmans, 2000)."], "quench_ps": 13.8, "partly_crystallised": false, "density_g_cm3": 5.568, "optical_permittivity_zz": 3.093, "gap_ev": {"r2scan": 4.408, "hse06": 5.441, "dielectric_dependent_pbe0": 6.884, "dielectric_dependent_pbe0_with_vibrations": 6.634}, "cations": {"Al": {"anions_around": 4.154, "median_bond_angstrom": 1.774}, "Er": {"anions_around": 6.556, "median_bond_angstrom": 2.276}}, "largest_force_left_ev_angstrom": 0.037, "structure_from_learned_potential": {"lattice_angstrom": [[11.353, 0.0, 0.0], [0.0, 11.353, 0.0], [0.0, 0.0, 11.353]], "sites_fractional": [["O", 0.5083, 0.2773, 0.4731], ["O", 0.5557, 0.4094, 0.1181], ["O", 0.6315, 0.3815, 0.8217], ["Er", 0.948, 0.7048, 0.3912], ["O", 0.8593, 0.7164, 0.2161], ["Al", 0.9579, 0.9721, 0.0384], ["O", 0.5048, 0.8326, 0.3303], ["O", 0.4392, 0.6798, 0.4871], ["O", 0.7097, 0.5542, 0.0398], ["Er", 0.6049, 0.5683, 0.8614], ["O", 0.6431, 0.816, 0.0621], ["Al", 0.9823, 0.7379, 0.1299], ["O", 0.2465, 0.9379, 0.2943], ["O", 0.4806, 0.0557, 0.4398], ["Al", 0.7918, 0.4343, 0.0955], ["O", 0.635, 0.8073, 0.5774], ["Al", 0.4391, 0.6188, 0.6356], ["Al", 0.4538, 0.6847, 0.3361], ["Al", 0.7431, 0.0198, 0.3647], ["Al", 0.1914, 0.5915, 0.3123], ["Al", 0.7058, 0.6859, 0.6371], ["O", 0.6272, 0.1353, 0.9234], ["O", 0.1914, 0.4706, 0.9945], ["Al", 0.6066, 0.1539, 0.4879], ["O", 0.2593, 0.1826, 0.3046], ["O", 0.389, 0.4805, 0.5774], ["O", 0.0005, 0.2735, 0.3233], ["O", 0.32, 0.6627, 0.2605], ["O", 0.947, 0.4636, 0.1197], ["O", 0.886, 0.8519, 0.9716], ["O", 0.7911, 0.3028, 0.0116], ["Al", 0.2408, 0.4724, 0.5459], ["O", 0.9488, 0.4264, 0.6125], ["O", 0.5749, 0.6101, 0.2647], ["O", 0.3614, 0.2708, 0.0176], ["O", 0.0644, 0.0628, 0.4284], ["Al", 0.8424, 0.4888, 0.5131], ["Er", 0.9834, 0.2175, 0.934], ["Er", 0.6902, 0.7973, 0.244], ["O", 0.5246, 0.1843, 0.1898], ["Er", 0.2599, 0.5934, 0.8607], ["O", 0.389, 0.3819, 0.2662], ["O", 0.0879, 0.6862, 0.2435], ["O", 0.065, 0.833, 0.4628], ["O", 0.039, 0.665, 0.0057], ["Er", 0.7178, 0.1787, 0.1562], ["O", 0.7744, 0.9818, 0.7248], ["Al", 0.2181, 0.3142, 0.0015], ["Er", 0.5533, 0.3792, 0.6379], ["O", 0.6991, 0.0219, 0.5114], ["O", 0.0513, 0.8845, 0.128], ["O", 0.8985, 0.1415, 0.5826], ["O", 0.516, 0.9872, 0.6779], ["Er", 0.0816, 0.1248, 0.234], ["Al", 0.0377, 0.5092, 0.9988], ["O", 0.1754, 0.5823, 0.4638], ["Er", 0.4529, 0.0128, 0.2498], ["Al", 0.4448, 0.3066, 0.1387], ["Al", 0.2498, 0.3386, 0.3104], ["O", 0.0669, 0.927, 0.6937], ["O", 0.7084, 0.1757, 0.3627], ["O", 0.3839, 0.2468, 0.7015], ["Al", 0.9883, 0.4178, 0.267], ["Er", 0.0285, 0.2551, 0.5135], ["O", 0.1703, 0.2581, 0.8654], ["Er", 0.3379, 0.1754, 0.4968], ["O", 0.8328, 0.2144, 0.8074], ["O", 0.6665, 0.9901, 0.2341], ["O", 0.902, 0.0906, 0.1201], ["Al", 0.495, 0.8018, 0.0245], ["Al", 0.0309, 0.4851, 0.7338], ["O", 0.424, 0.553, 0.7904], ["O", 0.2669, 0.9772, 0.5408], ["Al", 0.2337, 0.2801, 0.7309], ["O", 0.4818, 0.6447, 0.0195], ["O", 0.1082, 0.2503, 0.0899], ["O", 0.249, 0.7833, 0.9085], ["Al", 0.6553, 0.9454, 0.6343], ["Al", 0.7859, 0.1403, 0.6848], ["Er", 0.4422, 0.8699, 0.5274], ["Al", 0.7082, 0.2645, 0.8857], ["Al", 0.1917, 0.0154, 0.6783], ["Al", 0.3583, 0.8514, 0.8122], ["O", 0.5951, 0.5798, 0.6561], ["O", 0.0334, 0.0303, 0.9209], ["O", 0.6459, 0.1956, 0.642], ["Er", 0.0534, 0.8111, 0.8513], ["Al", 0.1654, 0.9412, 0.4251], ["O", 0.1485, 0.4486, 0.2611], ["O", 0.8341, 0.8936, 0.3817], ["Er", 0.4673, 0.1089, 0.8165], ["O", 0.2204, 0.3384, 0.4673], ["O", 0.4961, 0.868, 0.8844], ["O", 0.0857, 0.6291, 0.7677], ["O", 0.1706, 0.1685, 0.6387], ["Al", 0.5711, 0.5599, 0.1162], ["Er", 0.2343, 0.8097, 0.1532], ["O", 0.7606, 0.3666, 0.2302], ["O", 0.7246, 0.7175, 0.7908], ["O", 0.178, 0.424, 0.688], ["Er", 0.9369, 0.9573, 0.548], ["O", 0.3007, 0.9945, 0.7866], ["O", 0.4002, 0.887, 0.1078], ["Er", 0.7154, 0.8776, 0.8944], ["Er", 0.602, 0.3872, 0.3357], ["O", 0.9259, 0.5049, 0.3801], ["O", 0.9848, 0.4326, 0.8737], ["O", 0.8271, 0.6435, 0.549], ["O", 0.7026, 0.4255, 0.4982], ["O", 0.3738, 0.7583, 0.6892]]}, "structure_after_r2scan": {"lattice_angstrom": [[10.953, 0.417, 0.154], [0.417, 11.152, 0.055], [0.154, 0.055, 11.659]], "sites_fractional": [["O", 0.5381, 0.272, 0.4979], ["O", 0.4952, 0.442, 0.052], ["O", 0.633, 0.3833, 0.8367], ["Er", 0.9244, 0.7131, 0.3846], ["O", 0.8574, 0.721, 0.207], ["Al", 0.9679, 0.9619, 0.0351], ["O", 0.4945, 0.8253, 0.3125], ["O", 0.4615, 0.6739, 0.4858], ["O", 0.6951, 0.5555, 0.0441], ["Er", 0.5958, 0.5679, 0.8718], ["O", 0.6352, 0.8462, 0.0527], ["Al", 0.9937, 0.7229, 0.1301], ["O", 0.2256, 0.9401, 0.2893], ["O", 0.5047, 0.0334, 0.4185], ["Al", 0.783, 0.4298, 0.0956], ["O", 0.6326, 0.8296, 0.5983], ["Al", 0.4418, 0.6203, 0.6363], ["Al", 0.4578, 0.677, 0.3383], ["Al", 0.6756, 0.0216, 0.3824], ["Al", 0.1916, 0.5828, 0.3213], ["Al", 0.7012, 0.6921, 0.6493], ["O", 0.624, 0.1173, 0.901], ["O", 0.1942, 0.4493, 0.9912], ["Al", 0.7108, 0.2208, 0.5141], ["O", 0.2797, 0.1723, 0.2825], ["O", 0.3944, 0.4823, 0.5829], ["O", 0.0078, 0.2725, 0.3225], ["O", 0.3201, 0.6556, 0.2738], ["O", 0.9435, 0.4508, 0.1223], ["O", 0.8856, 0.8614, 0.9581], ["O", 0.7825, 0.2913, 0.0202], ["Al", 0.2462, 0.4605, 0.55], ["O", 0.9568, 0.4256, 0.6119], ["O", 0.5694, 0.5836, 0.2642], ["O", 0.3756, 0.2359, 0.0103], ["O", 0.056, 0.0662, 0.4296], ["Al", 0.8485, 0.4867, 0.5125], ["Er", 0.9915, 0.2036, 0.9486], ["Er", 0.6823, 0.8107, 0.2264], ["O", 0.5416, 0.1927, 0.1715], ["Er", 0.2411, 0.5882, 0.8659], ["O", 0.4106, 0.3744, 0.2635], ["O", 0.0852, 0.6776, 0.2499], ["O", 0.0469, 0.8333, 0.4509], ["O", 0.0457, 0.6487, 0.0056], ["Er", 0.737, 0.1732, 0.1776], ["O", 0.7769, 0.9818, 0.724], ["Al", 0.2261, 0.2925, 0.9983], ["Er", 0.5449, 0.3752, 0.6708], ["O", 0.7124, 0.0486, 0.5257], ["O", 0.0615, 0.864, 0.1171], ["O", 0.8877, 0.1653, 0.5776], ["O", 0.4926, 0.03, 0.6611], ["Er", 0.0945, 0.1179, 0.2356], ["Al", 0.0337, 0.4942, 0.9988], ["O", 0.1749, 0.5707, 0.4677], ["Er", 0.44, 0.0386, 0.238], ["Al", 0.4531, 0.3133, 0.1177], ["Al", 0.2729, 0.3244, 0.3173], ["O", 0.0476, 0.9387, 0.675], ["O", 0.7243, 0.1773, 0.3628], ["O", 0.3887, 0.251, 0.7184], ["Al", 0.9985, 0.4185, 0.2669], ["Er", 0.0405, 0.2517, 0.5061], ["O", 0.1776, 0.2366, 0.8681], ["Er", 0.3971, 0.1574, 0.5366], ["O", 0.8488, 0.2001, 0.8293], ["O", 0.6558, 0.9994, 0.2336], ["O", 0.9225, 0.0872, 0.1188], ["Al", 0.484, 0.8355, 0.0198], ["Al", 0.0248, 0.4869, 0.7346], ["O", 0.4167, 0.5607, 0.792], ["O", 0.2666, 0.9656, 0.5316], ["Al", 0.2279, 0.2729, 0.7334], ["O", 0.461, 0.6829, 0.0384], ["O", 0.1173, 0.2356, 0.0905], ["O", 0.2385, 0.7796, 0.8843], ["Al", 0.6437, 0.9782, 0.6396], ["Al", 0.8084, 0.1377, 0.7074], ["Er", 0.4532, 0.8644, 0.5165], ["Al", 0.705, 0.2519, 0.8942], ["Al", 0.1823, 0.0131, 0.6631], ["Al", 0.3506, 0.8506, 0.8006], ["O", 0.602, 0.5743, 0.6637], ["O", 0.0455, 0.0177, 0.9175], ["O", 0.674, 0.218, 0.6688], ["Er", 0.0466, 0.8267, 0.8326], ["Al", 0.1586, 0.9349, 0.4257], ["O", 0.1618, 0.4385, 0.2672], ["O", 0.7895, 0.8818, 0.3886], ["Er", 0.4376, 0.1054, 0.8493], ["O", 0.2483, 0.3213, 0.4709], ["O", 0.4821, 0.8899, 0.8763], ["O", 0.0739, 0.6323, 0.7645], ["O", 0.1721, 0.1708, 0.6354], ["Al", 0.5461, 0.5664, 0.1147], ["Er", 0.2471, 0.8057, 0.1648], ["O", 0.7289, 0.37, 0.223], ["O", 0.7148, 0.7161, 0.7997], ["O", 0.1799, 0.4212, 0.6913], ["Er", 0.9141, 0.9684, 0.527], ["O", 0.2825, 0.9949, 0.7759], ["O", 0.3783, 0.9264, 0.0982], ["Er", 0.7115, 0.8885, 0.8876], ["Er", 0.5921, 0.3882, 0.3497], ["O", 0.9241, 0.508, 0.3762], ["O", 0.9817, 0.43, 0.8733], ["O", 0.8162, 0.6412, 0.5469], ["O", 0.7321, 0.3867, 0.4966], ["O", 0.3855, 0.7698, 0.6756]]}, "run_times": ["r²SCAN and HSE06 on the channel's crystal in our DFT code (8 atoms): 26 s on 16 vCPUs (Intel Xeon).", "melt, quench and vibrations of the glass with PET-MAD, 6 runs (110 atoms): 2,093 to 2,158 s each on 4 vCPUs (AMD EPYC).", "r²SCAN relaxation of the glass in our DFT code, 6 runs (110 atoms): 193 to 524 s each on 16 vCPUs (AMD EPYC, Intel Xeon).", "levels of the glass in our DFT code, once with HSE06 and twice with dielectric-dependent PBE0, 6 runs (110 atoms): 209 to 415 s each on 16 vCPUs (AMD EPYC, Intel Xeon).", "melt and quench of the insulator on the channel with PET-MAD, 10 runs (229 atoms): 560 to 1,399 s each on 16 vCPUs (AMD EPYC, Intel Xeon).", "r²SCAN relaxation of the stack in our DFT code, 10 runs (229 atoms): 101 to 388 s each on 16 vCPUs (AMD EPYC, Intel Xeon)."]}